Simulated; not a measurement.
{"formula": "LaRu2GeN", "space_group": "Cmcm", "property": "electric field gradients and quadrupole couplings", "method": {"name": "r²SCAN", "program": "dft", "known_error": "In our tests on 74 crystals, 83 quadrupole couplings of various elements lay typically 10% from the measured ones, and within 25% four times in five, though small ones can be far off."}, "notes": ["The gradients are for atoms at rest. Vzz is the tensor's principal value of largest size. A coupling is the size of eQVzz/h, for the isotope's tabulated quadrupole moment Q (Stone, IAEA, INDC(NDS)-0833, 2021)."], "caution": "Some of these results are doubtful; see the notes after them.", "structure": {"cell": {"a": 3.956, "b": 11.319, "c": 7.273}, "sites": [["La", "4c", 0, 0.4503, 0.25], ["Ru", "8f", 0, 0.1617, 0.0551], ["Ge", "4c", 0, 0.7286, 0.25], ["N", "4a", 0, 0, 0]], "relaxed_in": "r²SCAN", "starting_structure": "a calculated one from the Alexandria database"}, "values": {"sites": {"La": {"Vzz_1e21_V_per_m2": 4.16, "asymmetry": 0.38, "isotope": "139La", "quadrupole_coupling_size_MHz": 20.7, "highest_NQR_line_MHz": 4.37}, "Ru": {"Vzz_1e21_V_per_m2": 5.95, "asymmetry": 0.9, "isotope": "101Ru", "quadrupole_coupling_size_MHz": 66.2, "highest_NQR_line_MHz": 17.8}, "Ge": {"Vzz_1e21_V_per_m2": 2.88, "asymmetry": 0.54, "isotope": "73Ge", "quadrupole_coupling_size_MHz": 13.6, "highest_NQR_line_MHz": 2.22}, "N": {"Vzz_1e21_V_per_m2": -1.81, "asymmetry": 0.55, "Vzz_axis": "towards a neighbouring Ru", "isotope": "14N", "quadrupole_coupling_size_MHz": 0.893, "highest_NQR_line_MHz": 0.793}}}, "ground_state": {"method": "r²SCAN", "program": "dft", "energy_above_hull_meV_per_atom": 16, "magnetic_order": "none"}, "notes_on_the_results": {"notes": ["By Löwdin's projections, N's p orbital along the axis of Vzz holds 1.32 electrons, and the two across it 1.32 each on average. These counts move charge from anions to cations, so they compare only between sites with like neighbours, and to about 0.03 electron. In our tests an imbalance of under 0.2 electron followed the gradient poorly.", "At La, Ru and Ge, a coarser mesh of k-points may change the gradient by up to a quarter, or by 0.04 × 10²¹ V/m² where it is small.", "Where the asymmetry is near 1, Vzz's sign and axis say little."]}, "run_times": {"this_property": ["r²SCAN single point with electric field gradients, 2 runs (10 atoms): 15 s (1,152 k-points) and 25 s (2,400 k-points) on 16 vCPUs (AMD EPYC).", "r²SCAN single point (10 atoms, 540 k-points): 40 s on 4 vCPUs (AMD EPYC).", "Together these used 13 vCPU-minutes."]}}